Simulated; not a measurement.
{"formula": "Sr4SiP4", "space_group": "P4_2/nmc", "property": "electric field gradients and quadrupole couplings", "method": {"name": "r²SCAN+rVV10", "program": "dft", "known_error": "In our tests on 74 crystals, 83 quadrupole couplings of various elements lay typically 10% from the measured ones, and within 25% four times in five, though small ones can be far off."}, "notes": ["The gradients are for atoms at rest. Vzz is the tensor's principal value of largest size. A coupling is the size of eQVzz/h, for the isotope's tabulated quadrupole moment Q (Stone, IAEA, INDC(NDS)-0833, 2021)."], "caution": "Some of these results are doubtful; see the notes after them.", "structure": {"origin_choice": 2, "cell": {"a": 8.661, "c": 6.366}, "sites": [["Sr", "8g", 0.25, 0.0197, 0.5703], ["Si", "2a", 0.75, 0.25, 0.75], ["P", "8g", 0.25, 0.529, 0.0529]], "relaxed_in": "r²SCAN+rVV10", "starting_structure": "a calculated one from the Alexandria database"}, "values": {"sites": {"Sr": {"Vzz_1e21_V_per_m2": -2.83, "asymmetry": 0.94, "Vzz_axis": "at right angles to c", "isotope": "87Sr", "quadrupole_coupling_size_MHz": 20.9, "highest_NQR_line_MHz": 3.21}, "Si": {"Vzz_1e21_V_per_m2": 0.26, "asymmetry": 0.0}, "P": {"Vzz_1e21_V_per_m2": 6.89, "asymmetry": 0.48}}}, "ground_state": {"method": "r²SCAN+rVV10", "program": "dft", "energy_above_hull_meV_per_atom": 34, "magnetic_order": "none"}, "notes_on_the_results": {"notes": ["Where the asymmetry is near 1, Vzz's sign and axis say little.", "The remaining notes are on the crystal's structure and ground state.", "The crystal lies 34 meV per atom above another structure of this formula, one from the Materials Project in space group P-43n.", "At its size, the gap in r²SCAN+rVV10 is typically 20 to 40% too narrow, by our tests, and can be under half the real one."]}, "run_times": {"this_property": ["r²SCAN+rVV10 single point with electric field gradients (18 atoms, 72 k-points): 18 s on 4 vCPUs (AMD EPYC)."]}}